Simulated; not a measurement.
{"formula": "BaCu2BSe4", "space_group": "I-42m", "property": "plasma frequency and Fermi velocity", "method": {"name": "r²SCAN", "program": "The DFT code and BoltzTraP2 26.3.1", "known_error": "In our tests on 28 metals, its plasma frequencies missed the measured ones by 13% in the median and were mostly too high, most of all in the magnets Fe and FeSn, at 1.7 and 2.6 times the measured."}, "notes": ["BoltzTraP2 interpolated the bands from 114 irreducible k-points. The sums over the Fermi surface are at 300 K, without spin–orbit coupling. The plasma frequency is Drude's, unscreened. All electrons are taken to have one mean free path λ, which isn't calculated. Correlations that make electrons heavier are left out."], "structure": {"cell": {"a": 6.494, "c": 8.193}, "sites": [["Ba", "2a", 0, 0, 0], ["Cu", "4d", 0, 0.5, 0.25], ["B", "2b", 0, 0, 0.5], ["Se", "8i", 0.1829, 0.1829, 0.3535]], "relaxed_in": "r²SCAN", "starting_structure": "a calculated one from the Alexandria database"}, "values": {"plasma_frequency_eV": 2.13, "rms_fermi_velocity_1e5_m_per_s": 2.35, "resistivity_times_mean_free_path_1e-16_ohm_m2": 28.2, "lowest_plasma_frequency_eV": 2.03, "highest_plasma_frequency_eV": 2.18, "resistivity_times_mean_free_path_along_best_axis_1e-16_ohm_m2": 27.1, "resistivity_times_mean_free_path_along_worst_axis_1e-16_ohm_m2": 30.5}, "ground_state": {"method": "r²SCAN", "program": "dft", "energy_above_hull_meV_per_atom": 70, "magnetic_order": "none"}, "notes_on_the_results": {"notes": ["The plasma frequency is 2.18 eV in the ab plane and 2.03 along c, with a root mean square of 2.13. On their own k-mesh, these sums have 0.68 states per eV and atom at the Fermi level.", "The resistivity times λ is 27.1 × 10⁻¹⁶ Ω m² in the ab plane and 30.5 along c, with a harmonic mean of 28.2."]}, "run_times": {"this_property": ["r²SCAN single point with band energies, 2 runs (8 atoms, 7×7×7 k-mesh): 17 s (bands at 114 k-points) and 23 s (bands at 50 k-points) on 4 vCPUs (AMD EPYC).", "r²SCAN single point with band energies (8 atoms, 7×7×7 k-mesh, bands at 320 k-points): 24 s on 16 vCPUs (AMD EPYC).", "BoltzTraP2, band interpolation and Boltzmann transport, 2 runs (8 atoms, 3 bands): 3 s (50 irreducible k-points) and 3 s (114 irreducible k-points) on 4 vCPUs (AMD EPYC).", "Together these used 9.5 vCPU-minutes."]}}